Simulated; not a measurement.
{"formula": "Ag2Au3", "space_group": "P-1", "property": "orbital make-up of the electronic states", "method": {"name": "r²SCAN, with Löwdin's projections of the states", "program": "our DFT code", "known_error": "In our tests on 61 crystals, our DFT code and VASP agreed within 0.05 eV on a centre and 1 point on a share nine times in ten, but another choice of orbitals often changes a share by 10 to 60% of itself, and typically moves a centre by 0.1 eV, or by 0.3 for an early metal's d and 0.7 for a metal's p."}, "notes": ["Our DFT code projects the states on free atoms' orbitals, made orthogonal by Löwdin's method, and our own script averages over energy, so counts and shares are approximate.", "A shell's centre is the mean energy of the middle 80% of its filled states, over all its element's atoms, and its marks are the means around their 10% and 90% points. Its count includes its share of the bonds, so a formally empty shell has one too.", "Energies are from the Fermi level, and states are counted down to −12 eV. A shell may have gaps between its marks, so its centre is a mean and needn't be a level. Weight in a distant band can pull a mark far out, and the centre too.", "Densities of states are of both spins, and are converged to about 5%, except beside narrow peaks and in dips. Those at the Fermi level are averaged over about 0.1 eV, so beside a steep edge they take in its tail.", "These states are calculated without spin–orbit coupling, which would split Au 5d."], "caution": "Some of these results are doubtful; see the notes after them.", "structure": {"cell": {"a": 5.043, "b": 5.808, "c": 6.508, "alpha": 102.95, "beta": 97.44, "gamma": 106.56}, "sites": [["Ag", "1a", 0, 0, 0], ["Ag", "1c", 0, 0.5, 0], ["Ag", "2i", 0.1997, 0.4004, 0.4016], ["Au", "2i", 0.1996, 0.8995, 0.401], ["Au", "2i", 0.3996, 0.3011, 0.8014], ["Au", "2i", 0.4005, 0.7995, 0.8001]], "relaxed_in": "r²SCAN", "starting_structure": "a calculated one from the Alexandria database"}, "values": {"filled_shells": {"Ag 4d": {"electrons_per_atom": 9.9, "centre_eV": -4.65, "lower_mark_eV": -6.2, "upper_mark_eV": -3.0}, "Au 5d": {"electrons_per_atom": 9.8, "centre_eV": -4.31, "lower_mark_eV": -6.3, "upper_mark_eV": -2.5}}, "states_at_the_fermi_level_per_eV_per_atom": 0.25, "mean_states_per_eV_per_atom_in_ranges_from_the_fermi_level": {"−1.5 to 0 eV": 0.25, "−0.3 to 0 eV": 0.25, "0 to 0.3 eV": 0.25, "0 to 1.5 eV": 0.26}, "shares_at_the_fermi_level_percent": {"Au 5d": 18, "Ag 4d": 7, "the rest": 76}, "states_at_the_fermi_level_per_eV_per_atom_of_its_element": {"Ag 4d": 0.041, "Au 5d": 0.074}}, "ground_state": {"method": "r²SCAN", "program": "our DFT code", "energy_above_hull_meV_per_atom": 10, "magnetic_order": "none"}, "notes_on_the_results": {"notes": ["Within 1.5 eV of the Fermi level the density of states, per eV and atom and averaged over about 0.1 eV, is highest (0.27) at −0.40 eV. Within 1.5 eV of the Fermi level it is lowest (0.23) at −1.15 eV.", "The rest of the states lies in shells that aren't named, such as most elements' outer s, or in no orbital, as between the atoms. At the Fermi level it is so large that the named shells are a poor description. Most metals' empty p shells aren't projected on, so their neighbours' counts and shares take in part of that weight.", "The remaining notes are on the crystal's structure and ground state.", "Another structure of this formula, one from OQMD in space group P4/m, lies 10 meV per atom below the crystal."]}, "run_times": {"this_property": ["Our DFT code, r²SCAN single point with density of states (10 atoms, 336 k-points, 1,848-point k-mesh for the density of states): 2.8 min on 16 vCPUs (Intel Xeon)."]}}